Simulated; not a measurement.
{"formula": "Sc5ZrIr4", "space_group": "P4/mmm", "property": "relaxed structure and formation energy", "method": {"name": "r²SCAN", "program": "our DFT code", "known_error": "On alloys and other crystals with few anions or none in our tests, it missed measured formation enthalpies by 0.05 eV per atom and volumes by 1.5% on average. Its competing phases and elements may have used any of our builds. Put on one zero, their energies agreed within 0.13 meV per atom in nine of ten, but about one magnetic run in fifty ended in another state."}, "notes": ["A learned potential took the relaxation's first steps, and DFT finished it. No distortion of lower symmetry was looked for, except any that an order of spins or orbitals brings, so the crystal may be unstable against one.", "The values with spin–orbit coupling rest on a further run, with no atom moved. All the others leave it out. In our tests on six compounds, our DFT code and VASP differed by 0.01 eV per atom on average in the coupling's effect on the formation energy.", "The hull is built from a list of measured and predicted phases of these elements, in the same method. Most of those were relaxed by a learned potential and then loosely by DFT, which in a few left the potential's cell as it was.", "In our tests the cohesive energies of 22 transition metals missed by 0.4 eV per atom on average, and a compound carries its elements' errors in proportion.", "The states at the Fermi level are averaged over about 0.1 eV.", "A label such as Sc1 counts that element's sites, in the structure's order.", "The formation energy is relative to hcp Sc (ferromagnetic in r²SCAN, unlike the real metal; the moments lower that metal by about 40 meV per Sc atom), ω-Zr (lower in r²SCAN than its usual form) and fcc Ir.", "Our list of phases has no other structure of this formula, so none was compared."], "structure": {"cell": {"a": 3.197, "c": 17.599}, "sites": [["Sc", "1a", 0, 0, 0], ["Sc", "2g", 0, 0, 0.1846], ["Sc", "2g", 0, 0, 0.3683], ["Zr", "1d", 0.5, 0.5, 0.5], ["Ir", "2h", 0.5, 0.5, 0.0924], ["Ir", "2h", 0.5, 0.5, 0.2776]], "relaxed_in": "r²SCAN", "before_relaxation": {"source": "a calculated one from the Alexandria database", "space_group": "P4/mmm", "cell": {"a": 3.191, "c": 17.776}, "sites": [["Sc", "1a", 0, 0, 0], ["Sc", "2g", 0, 0, 0.1863], ["Sc", "2g", 0, 0, 0.3711], ["Zr", "1d", 0.5, 0.5, 0.5], ["Ir", "2h", 0.5, 0.5, 0.0932], ["Ir", "2h", 0.5, 0.5, 0.2797]]}}, "values": {"formation_energy_eV_per_atom": -0.888, "energy_above_hull_meV_per_atom": 68, "cohesive_energy_eV_per_atom": 6.32, "band_gap_eV": 0.0, "states_at_fermi_level_per_eV_per_atom": 0.54, "unenhanced_sommerfeld_coefficient_mJ_per_K2_per_mol_of_atoms": 1.28, "density_g_per_cm3": 10.02, "volume_Å3_per_atom": 17.99, "magnetic_order": "none", "list_of_orders": [{"order": "spins opposed in half of the Zr–Zr pairs at 3.20 Å and none at 17.57 Å (0.2 μB on Zr)", "energy_meV_per_magnetic_atom": -3.9}, {"order": "spins opposed in all of the Zr–Zr pairs at 3.20 Å and none at 17.57 Å (0.3 μB on Zr)", "energy_meV_per_magnetic_atom": -2.9}, {"order": "no moments", "energy_meV_per_magnetic_atom": 0}], "formation_energy_with_spin_orbit_eV_per_atom": -0.874, "band_gap_with_spin_orbit_eV": 0.0, "states_at_fermi_level_with_spin_orbit_per_eV_per_atom": 0.54, "dimensions_of_bonding": 3, "is_polar": false, "nearest_neighbours_Å": {"Sc–Ir": 2.77, "Zr–Zr": 3.2}, "neighbours": {"Sc1": "8 Ir at 2.78 Å and 6 Sc (4 at 3.20 and 2 at 3.25 Å)", "Sc2": "8 Ir (4 at 2.78 and 4 at 2.79 Å) and 6 Sc (4 at 3.20, 1 at 3.23 and 1 at 3.25 Å)", "Sc3": "4 Ir at 2.77 Å, 5 Sc (4 at 3.20 and 1 at 3.23 Å) and 4 Zr at 3.24 Å", "Zr": "4 Zr at 3.20 Å and 8 Sc at 3.24 Å [cuboctahedron]", "Ir1": "8 Sc at 2.78 Å and 6 Ir (4 at 3.20, 1 at 3.25 and 1 at 3.26 Å)", "Ir2": "8 Sc (4 at 2.77 and 4 at 2.79 Å) and 5 Ir (4 at 3.20 and 1 at 3.26 Å)"}, "shortest_distances_of_other_pairs_Å": {"Zr–Ir": 3.91}, "lowest_mixture_of_other_formulas": [{"formula": "ScIr", "space_group": "Pm-3m", "share_of_atoms": 0.486, "formation_energy_eV_per_atom": -1.122, "structure_is_from": "the Materials Project"}, {"formula": "ScZrIr", "space_group": "Pnma", "share_of_atoms": 0.3, "formation_energy_eV_per_atom": -0.838, "structure_is_by_analogy": true}, {"formula": "Sc11Ir4", "space_group": "Fm-3m", "share_of_atoms": 0.214, "formation_energy_eV_per_atom": -0.746, "structure_is_from": "the Materials Project"}], "energy_above_that_mixture_meV_per_atom": 68}, "notes_on_the_results": {"notes": ["This is the lowest state found from eight collinear starts. The list's distances and energies, per Zr, are from rougher runs with fewer k-points, on the structure relaxed from parallel spins. With the two compared states relaxed and with the full k-points, the lowest of them no longer lies lower."]}, "run_times": {"relaxation_and_ground_state": ["The learned potential PET-MAD, first guess at the structure, which DFT may not use (10 atoms): 14 s on 4 vCPUs (Intel Xeon).", "Our DFT code, r²SCAN single point, 9 runs (10 atoms): from 8 s (256 k-points, light settings) to 23 s (512 k-points) on 4 vCPUs (AMD EPYC), summing to 2.3 min.", "Our DFT code, r²SCAN single point, 8 runs (20 atoms, spin-polarised): from 15 s (98 k-points, light settings) to 74 s (256 k-points) on 16 vCPUs (AMD EPYC), summing to 4.4 min.", "Our DFT code, r²SCAN relaxation, 4 runs: from 14 s (10 atoms, 512 k-points, 4 steps) to 27 s (10 atoms, 256 k-points, spin-polarised, 5 steps) on 16 vCPUs (AMD EPYC), summing to 78 s.", "Our DFT code, r²SCAN single point with band energies (10 atoms, 288 k-points, bands at 151 k-points): 11 s on 16 vCPUs (AMD EPYC).", "Our DFT code, r²SCAN single point with density of states (10 atoms, 98 k-points, 784-point k-mesh for the density of states): 16 s on 4 vCPUs (AMD EPYC).", "Our DFT code, r²SCAN+SOC single point with density of states (10 atoms, 98 k-points, 784-point k-mesh for the density of states): 30 s on 16 vCPUs (AMD EPYC).", "Together these used 1.9 vCPU-hours."]}}